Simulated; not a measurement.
{"formula": "Ba2Ni2ClF7", "space_group": "P2_1/m", "property": "band gap", "method": {"name": "HSE06, without phonons or spin–orbit coupling", "program": "dft", "known_error": "In our tests on 44 magnetic insulators of 3d metals, HSE06 missed the measured gap, mostly an edge of absorption, by 0.7 eV on average, and was usually too wide."}, "notes": ["The least direct gap is taken within one spin.", "Excitations within a partly filled d shell can absorb light far below this gap.", "Coordinates of k are in the reciprocal axes of the conventional cell.", "The remaining notes are on the crystal's structure and ground state.", "r²SCAN+U can choose the wrong magnetic order, or give one to a crystal that really has none."], "values": {"band_gap_eV": 5.8, "gap_type": "between opposite spins", "valence_top_at": "Γ", "conduction_bottom_at": "zone-boundary point k = (0.5, 0, 0)", "least_direct_gap_eV": 5.84, "least_direct_gap_at": "zone-boundary point k = (0.5, 0, 0)", "sizes_of_the_largest_moments_within_atomic_spheres_μB": {"Ni": 1.73}}, "structure": {"cell": {"a": 7.619, "b": 5.788, "c": 8.814, "beta": 106.7}, "sites": [["Ba", "2e", 0.169, 0.25, 0.4113], ["Ba", "2e", 0.2065, 0.25, 0.9284], ["Ni", "2e", 0.6737, 0.25, 0.2665], ["Ni", "2e", 0.685, 0.25, 0.826], ["Cl", "2e", 0.6213, 0.25, 0.5321], ["F", "2e", 0.7464, 0.25, 0.0644], ["F", "4f", 0.127, 0.5094, 0.1579], ["F", "4f", 0.1398, 0.5037, 0.6558], ["F", "4f", 0.4938, 0.4978, 0.1738]], "relaxed_in": "r²SCAN+U (U = 2.4 eV on Ni)", "starting_structure": "a measured one from the Crystallography Open Database"}, "ground_state": {"method": "r²SCAN+U", "program": "dft", "energy_above_hull_meV_per_atom": 0, "band_gap_eV": 4.72, "magnetic_order": "ferrimagnetic"}, "notes_on_the_results": {"notes": ["The valence top is in the spin of the positive moments, and the conduction bottom in the other.", "The remaining notes are on the crystal's structure and ground state.", "Its opposed Ni moments are equal, as in an antiferromagnet, and it counts as ferrimagnetic only because no symmetry relates their sites."]}, "run_times": {"this_property": ["HSE06 single point with band energies (24 atoms, 18 k-points, bands at 7 k-points, spin-polarised): 1.7 min on 16 vCPUs (AMD EPYC)."]}}